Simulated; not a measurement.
{"formula": "Cs2CrTiS4", "space_group": "Fddd", "property": "band gap", "method": {"name": "HSE06, without phonons or spin–orbit coupling", "program": "dft", "known_error": "In our tests on 44 magnetic insulators of 3d metals, HSE06 missed the measured gap, mostly an edge of absorption, by 0.7 eV on average, and was usually too wide."}, "notes": ["The least direct gap is taken within one spin.", "HSE06's band edges were sought on its k-mesh, at points where the ground state's bands lie at or near their edges, and where its own levels pointed to a narrower gap. So a place that symmetry doesn't fix is usually taken from those bands, and is only rough.", "HSE06 can open a false gap in a magnetic chalcogenide, pnictide or intermetallic compound of V, Cr, Fe, Co or Ni that is really a metal, or make a real gap far too wide: in one of our tests three times the measured one.", "Coordinates of k are in the reciprocal axes of the conventional cell.", "The remaining notes are on the crystal's structure and ground state.", "r²SCAN+rVV10 can choose the wrong magnetic order, or give one to a crystal that really has none."], "caution": "The crystal's structure or ground state is in some doubt; see the notes after the results.", "structure": {"origin_choice": 2, "cell": {"a": 5.883, "b": 14.037, "c": 23.831}, "sites": [["Cs", "16g", 0.125, 0.125, 0.3], ["Cr", "8a", 0.125, 0.125, 0.125], ["Ti", "8b", 0.125, 0.125, 0.625], ["S", "32h", 0.1182, 0.2785, 0.8268]], "relaxed_in": "r²SCAN+rVV10", "starting_structure": "a calculated one from the Alexandria database"}, "values": {"band_gap_eV": 1.67, "gap_type": "indirect", "valence_top_at": "zone-boundary point k = (0.5, 0.5, 0.5)", "conduction_bottom_at": "near k = (0.33, 1, 1)", "least_direct_gap_eV": 1.73, "least_direct_gap_at": "near k = (0.35, 1, 1)"}, "ground_state": {"method": "r²SCAN+rVV10", "program": "dft", "energy_above_hull_meV_per_atom": 58, "band_gap_eV": 0.32, "magnetic_order": "ferromagnetic", "kind_of_order_is_decided_in_this_method": false}, "notes_on_the_results": {"notes": ["Both edges belong to the majority spin.", "The remaining notes are on the crystal's structure and ground state.", "The magnetic order is undecided, since the lowest states are too close to rank with confidence.", "The gap depends on the order: in r²SCAN+rVV10 and on the same k-points, another state, with opposed spins and no net moment, has a gap that is 0.11 eV wider."]}, "run_times": {"this_property": ["HSE06 single point with band energies (16 atoms, 24 k-points, bands at 2 k-points, spin-polarised): 68 s on 16 vCPUs (Intel Xeon)."]}}